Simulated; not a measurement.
{"formula": "FePd", "space_group": "P4/nmm", "property": "orbital make-up of the electronic states", "method": {"name": "r²SCAN, with Löwdin's projections of the states", "program": "our DFT code", "known_error": "In our tests on 61 crystals, our DFT code and VASP agreed within 0.05 eV on a centre and 1 point on a share nine times in ten, but another choice of orbitals often changes a share by 10 to 60% of itself, and typically moves a centre by 0.1 eV, or by 0.3 for an early metal's d and 0.7 for a metal's p."}, "notes": ["Our DFT code projects the states on free atoms' orbitals, made orthogonal by Löwdin's method, and our own script averages over energy, so counts and shares are approximate.", "A shell's centre is the mean energy of the middle 80% of its filled states, over all its element's atoms, and its marks are the means around their 10% and 90% points. Its count includes its share of the bonds, so a formally empty shell has one too.", "Energies are from the Fermi level, and states are counted down to −12 eV. A shell may have gaps between its marks, so its centre is a mean and needn't be a level. Weight in a distant band can pull a mark far out, and the centre too.", "Densities of states are of both spins, and are converged to about 5%, except beside narrow peaks and in dips. Those at the Fermi level are averaged over about 0.1 eV, so beside a steep edge they take in its tail.", "The rest of the states lies in shells that aren't named, such as most elements' outer s, or in no orbital, as between the atoms. Most metals' empty p shells aren't projected on, so their neighbours' counts and shares take in part of that weight.", "The remaining notes are on the crystal's structure and ground state.", "r²SCAN puts the magnetic metals Cr, Fe and Co too low in energy beside many of their compounds, so one that has been made can seem unstable, most of all where that element is among its competing phases.", "r²SCAN can give a metal moments that are too large, or that the real one lacks, and can choose the wrong order."], "caution": "The crystal's structure or ground state is in some doubt; see the notes after the results.", "structure": {"origin_choice": 2, "cell": {"a": 2.861, "c": 6.707}, "sites": [["Fe", "2c", 0.25, 0.25, 0.1132], ["Pd", "2c", 0.25, 0.25, 0.6493]], "relaxed_in": "r²SCAN", "starting_structure": "a calculated one from the Alexandria database"}, "values": {"filled_shells": {"Fe 3d": {"electrons_per_atom": 6.6, "centre_eV": -3.38, "lower_mark_eV": -5.4, "upper_mark_eV": -1.2}, "Pd 4d": {"electrons_per_atom": 9.3, "centre_eV": -3.13, "lower_mark_eV": -5.1, "upper_mark_eV": -1.3}}, "states_at_the_fermi_level_per_eV_per_atom": 0.61, "mean_states_per_eV_per_atom_in_ranges_from_the_fermi_level": {"−1.5 to 0 eV": 0.82, "−0.3 to 0 eV": 0.47, "0 to 0.3 eV": 0.76, "0 to 1.5 eV": 0.82}, "shares_at_the_fermi_level_percent": {"Fe 3d": 58, "Pd 4d": 23, "the rest": 18}, "states_at_the_fermi_level_per_eV_per_atom_of_its_element": {"Fe 3d": 0.72, "Pd 4d": 0.29}}, "ground_state": {"method": "r²SCAN", "program": "our DFT code", "energy_above_hull_meV_per_atom": 8, "magnetic_order": "ferromagnetic"}, "notes_on_the_results": {"notes": ["Within 1.5 eV of the Fermi level the density of states, per eV and atom and averaged over about 0.1 eV, is highest (1.76) at the lower end of that range. Within 1.5 eV of the Fermi level it is lowest (0.45) at −0.15 eV.", "The remaining notes are on the crystal's structure and ground state.", "The crystal's relaxation moved far from the starting structure.", "The crystal's relaxation began in space group Pmmn with 4 atoms in the primitive cell, and ended within 0.03 Å of the higher symmetry of space group P4/nmm."]}, "run_times": {"this_property": ["Our DFT code, r²SCAN single point with density of states (4 atoms, 864 k-points, 5,290-point k-mesh for the density of states, spin-polarised): 60 s on 4 vCPUs (AMD EPYC)."]}}